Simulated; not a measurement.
{"formula": "La3RuSn", "space_group": "Pm", "property": "Bader charges", "method": {"name": "r²SCAN, with Bader's analysis of the density", "program": "our DFT code", "known_error": "In our tests on over 100 crystals, our DFT code's and VASP's mean charges of an element differed by 0.01 e in the median, and by about 0.3 e at most, in perchlorates, where our DFT code's match a calculation with all the electrons."}, "notes": ["Sites are numbered by element in the order of the structure's list, and are given only where an element's atoms differ by 0.05 e or more.", "A Bader charge is not an oxidation state: in a salt it's usually smaller, and in an alloy it also counts how the atoms share the space.", "Our own script averages the atoms' charges, and gives any maximum of the density on a bond between two like atoms of a non-metal or metalloid to those atoms.", "Electrons between the atoms, as in an electride, count as an atom's unless the density has a maximum there.", "The values leave out spin–orbit coupling."], "caution": "The crystal's structure or ground state is in some doubt; see the notes after the results.", "structure": {"cell": {"a": 8.479, "b": 4.77, "c": 8.607, "beta": 118.33}, "sites": [["La", "1a", 0, 0, 0], ["La", "1a", 0.1701, 0, 0.5585], ["La", "1a", 0.5582, 0, 0.1509], ["La", "1b", 0.3272, 0.5, 0.3194], ["La", "1b", 0.5923, 0.5, 0.8354], ["La", "1b", 0.8239, 0.5, 0.5861], ["Ru", "1a", 0.4466, 0, 0.4274], ["Ru", "1a", 0.7223, 0, 0.7372], ["Sn", "1b", 0.2411, 0.5, 0.8894], ["Sn", "1b", 0.8992, 0.5, 0.2505]], "relaxed_in": "r²SCAN", "starting_structure": "a calculated one from the Open Quantum Materials Database"}, "values": {"mean_charges_e": {"La": 1.13, "Ru": -1.53, "Sn": -1.87}, "charges_of_unlike_sites_e": {"La1": 1.11, "La2": 1.26, "La3": 1.24, "La4": 0.86, "La5": 1.13, "La6": 1.21, "Ru1": -1.57, "Ru2": -1.49}, "mean_basin_volumes_Å3": {"La": 26.6, "Ru": 29.0, "Sn": 44.3}}, "ground_state": {"method": "r²SCAN", "program": "our DFT code", "energy_above_hull_meV_per_atom": 26, "magnetic_order": "ferromagnetic", "kind_of_order_is_decided_in_this_method": false}, "notes_on_the_results": {"notes": ["The remaining notes are on the crystal's structure and ground state.", "The crystal lies 26 meV per atom above another structure of this formula, one built by analogy with a form of La₃RhSn, in space group Pnma.", "The magnetic order is undecided, since a rougher run with opposed spins, which are slight within the atomic spheres, ended near or below parallel spins and wasn't followed up. DFT often gives a metal weak moments that the real one lacks, so this one's may not be real."]}, "run_times": {"this_property": ["Our DFT code, r²SCAN single point with Bader charges (10 atoms, 288 k-points, spin-polarised): 1.8 min on 16 vCPUs (AMD EPYC)."]}}